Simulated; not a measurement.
{"formula": "SrCrF5", "space_group": "C2/c", "property": "magnetic ground state among collinear orders", "method": {"name": "r²SCAN+U (U = 1 eV on Cr)", "program": "dft", "known_error": "On oxides and halides with a U in our tests, it told rightly whether a magnet has a net moment or is an antiferromagnet in 158 of 184, missed measured ordered moments by 0.3 μB on average, and gave an order to 10 of 11 that really have none. Its competing phases and elements may have used one too. Put on one zero, their energies agreed within 0.13 meV per atom in nine of ten, but about one magnetic run in fifty ended in another state."}, "notes": ["The moments are spins alone, and a site's is that within a sphere whose radius is about 0.4 of its atom's shortest bond.", "In our tests on five chlorides and bromides, the gap in r²SCAN with a U was up to 1.5 eV too narrow. We have tested no fluoride, whose gap may be several eV too narrow."], "caution": "Some of these results are doubtful; see the notes after them.", "values": {"magnetic_order": "antiferromagnetic", "kind_of_order_is_decided_in_this_method": true, "net_moment_μB_per_formula_unit": 0.0, "site_moments_μB": {"Cr": [2.37, -2.37]}, "list_of_orders": [{"order": "the ground state's order (spins opposed in all of the Cr–Cr pairs at 3.86 Å, half at 5.74 Å and none at 6.72 Å)", "energy_meV_per_magnetic_atom": -2.7}, {"order": "spins opposed in all of the Cr–Cr pairs at 3.86 Å, half at 5.74 Å and all at 6.72 Å", "energy_meV_per_magnetic_atom": -2.7}, {"order": "spins opposed in half of the Cr–Cr pairs at 3.86 Å, 3/4 at 5.74 Å and none at 6.72 Å", "energy_meV_per_magnetic_atom": -1.3}, {"order": "spins opposed in half of the Cr–Cr pairs at 3.86 Å, 1/4 at 5.74 Å and none at 6.72 Å", "energy_meV_per_magnetic_atom": -1.3}, {"order": "parallel spins", "energy_meV_per_magnetic_atom": 0}]}, "structure": {"cell": {"a": 9.304, "b": 6.719, "c": 7.722, "beta": 114.6}, "sites": [["Sr", "4e", 0, 0.4531, 0.25], ["Cr", "4a", 0, 0, 0], ["F", "4e", 0, 0.0628, 0.25], ["F", "8f", 0.0124, 0.282, 0.9723], ["F", "8f", 0.2209, 0.0203, 0.613]], "relaxed_in": "r²SCAN+U (U = 1 eV on Cr)", "starting_structure": "a calculated one from the Alexandria database"}, "ground_state": {"method": "r²SCAN+U", "program": "dft", "energy_above_hull_meV_per_atom": 25}, "notes_on_the_results": {"notes": ["By their coarse meshes of k-points, the list's energies can be several meV off.", "The crystal lies 25 meV per atom above another structure of this formula, one built by analogy with a form of BaCrF₅, in space group P2_12_12_1.", "Spins are opposed in all of the Cr–Cr pairs at 3.86 Å. The spins form alternating (001) layers, 3.5 Å apart. The pairs that F bridges at over 140° are Cr–F–Cr at 3.86 Å (155°), all opposed.", "This is the lowest state found from ten collinear starts. The list's distances and energies, per Cr, are from rougher runs with fewer k-points, on the structure relaxed from parallel spins. With the full k-points, and relaxed only where that promised a gain, this state lies 2.7 meV per Cr below parallel spins. Relaxing this order promised next to no gain, so its structure is the one to which the parallel start relaxed. In rougher runs, whose k-points may differ, another magnetic order has nearly the lowest one's energy, and a gap in r²SCAN+U that is about 0.4 eV narrower. The list leaves out further states, from −1.3 up."]}}